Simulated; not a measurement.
{"formula": "TbAgTe2", "space_group": "P-42_1m", "property": "piezoelectric response", "method": {"name": "r²SCAN+rVV10, from the Berry phases and stresses of strained cells, the Born charges and the vibrations at Γ, at 0 K, with the response to a field in r²SCAN", "program": "our DFT code", "known_error": "In our tests of r²SCAN on three crystals like wurtzite, d₃₃ was 2 to 20% from the measured one, and a soft crystal's coefficients, or those whose electrons' and atoms' parts largely cancel, can be much further off; none of those tests used our PAW files with 4f in the core."}, "notes": ["The coefficients are the independent ones of one domain, in Voigt's notation, with x along a and y in the plane of a and b. e is for a held strain, and d for a free crystal. Both change sign in the inverted crystal.", "The values leave out spin–orbit coupling.", "The remaining notes are on the crystal's structure and ground state.", "Tb is calculated as trivalent, with its 4f electrons held in the core, so their moment and levels are left out. Its PAW file is pslibrary's, regenerated with an added f projector that was set by agreement with VASP.", "r²SCAN+rVV10 puts Cu's and Ag's filled d levels too high, so such a compound's gap is typically 0.6 to 1.1 eV too narrow, and can close.", "The ground state's values with spin–orbit coupling are our DFT code's without it, plus the changes that VASP finds in r²SCAN, since our DFT code can't add it with our PAW files that hold 4f electrons in the core."], "structure": {"cell": {"a": 7.106, "c": 4.643}, "sites": [["Ag", "2a", 0, 0, 0], ["Tb", "2c", 0, 0.5, 0.1949], ["Te", "4e", 0.2031, 0.7031, 0.7099]], "relaxed_in": "r²SCAN+rVV10", "starting_structure": "a calculated one from the Materials Project"}, "values": {"largest_longitudinal_e_C_per_m2": 0.33, "largest_longitudinal_d_pC_per_N": 4.6, "largest_shear_d_pC_per_N": 16.1, "size_of_hydrostatic_d_pC_per_N": 0.0, "largest_longitudinal_g_mV_m_per_N": 28.7, "largest_thickness_coupling_k2_percent": 0.8, "largest_shear_thickness_coupling_k2_percent": 2.6, "largest_clamped_film_e31f_C_per_m2": 0.63, "largest_harvesting_figure_GPa": 2.7, "e_C_per_m2": {"e14": -0.11, "e36": -0.63}, "d_pC_per_N": {"d14": -4.0, "d36": -16.1}, "elastic_constants_GPa": {"C11": 69.8, "C12": 33.6, "C13": 38.7, "C33": 64.5, "C44": 27.5, "C66": 39.2}}, "ground_state": {"method": "r²SCAN+rVV10", "program": "our DFT code", "energy_above_hull_meV_per_atom": 0, "magnetic_order_without_4f_moments": "none"}, "repeats": [{"of": "piezoelectricity", "report": ["VASP relaxed the crystal again, and strained it with its atoms held, for the stress, the forces and the Berry phase in r²SCAN+rVV10. Its vibrations at Γ and Born charges then give the atoms' shifts and what they add. The electronic permittivity, on which k² and g rest in part, is our DFT code's.", "Piezoelectric stress coefficients, with x along a and y in the plane of a and b: e₁₄ = −0.10 and e₃₆ = −0.62 C/m². Strain coefficients, for a free crystal: d₁₄ = −3.8 and d₃₆ = −16.1 pC/N. In the same axes, an inverted copy of the crystal has the opposite signs.", "Elastic constants, with the atoms free and no field: C₁₁ = 69.5, C₁₂ = 33.6, C₁₃ = 38.5, C₃₃ = 64.7, C₄₄ = 27.3 and C₆₆ = 38.4 GPa.", "The longitudinal e is largest in size along (x, y, z) = (0.58, 0.58, 0.58), at −0.32 C/m². Of that, −0.12 comes from the electrons with the atoms held, and −0.20 from the atoms' shifts, to which the vibration at 144 cm⁻¹ (65% Te and 33% Tb, by kinetic energy) gives −0.18.", "A plate's most nearly longitudinal thickness vibration has a coupling k² of up to 0.8%, with the plate's normal along (x, y, z) = (0.55, 0.55, 0.63). Along it, the static permittivity with the cell held is 17.8, and the stiffness against stretching is 88 GPa. A shear thickness vibration's k² is up to 2.5%, with the normal along (x, y, z) = (0.67, 0.00, 0.74). Its motion is along (x, y, z) = (0.00, 1.00, 0.00), with an e of 0.36 C/m² in size and a stiffness at zero field of 32.3 GPa. The static permittivity along that normal is 17.5.", "In a film that its substrate holds in the plane, the transverse coefficient e₃₁,f, which is the charge on its faces for a stretch in the plane, is up to 0.62 C/m² in size, with the film's normal along c. With that normal, e₃₁,f is −0.62 C/m² for a stretch along (x, y, z) = (0.71, 0.71, 0.00), against +0.62 for one across that. Of the −0.62, −0.25 comes from the electrons with the atoms held, and −0.37 from the atoms' shifts, to which the vibration at 117 cm⁻¹ (49% Tb and 48% Te, by kinetic energy) gives −0.30. The harvesting figure e₃₁,f²/ε is up to 2.6 GPa, with the normal along c, where the film's relative permittivity is 16.8.", "In size, the largest longitudinal d is 4.6 pC/N, along (x, y, z) = (0.58, 0.58, 0.58). The largest voltage coefficient g of a plate with electrodes on its faces, which is d over the free crystal's permittivity, both along its normal, is 28.3 mV m/N, along (x, y, z) = (0.58, 0.58, 0.58). The largest shear coefficient of any cut is 16.1 pC/N in size, with the field along c, and the shear in the plane normal to the field. The crystal isn't polar, so an equal pressure on all sides gives no polarisation.", "The f projector that our DFT code uses for Tb was set by agreement with VASP, so the two codes aren't wholly independent here.", "The repeat of the piezoelectricity took the electronic permittivity from our DFT code, so it doesn't test that."], "run_times": {"this_calculation": ["The learned potential PET-OMat, finite-difference Hessian to precondition DFT's relaxation (8 atoms): 9 s on 4 vCPUs (AMD EPYC).", "Our DFT code, r²SCAN+rVV10 finite-difference Γ-point phonons with their ground state (8 atoms, 90 k-points): 2.4 min on 16 vCPUs (Intel Xeon).", "Our DFT code, r²SCAN DFPT permittivity and Born charges with their ground state (8 atoms, 90 k-points, 1,400-point k-mesh for the field's response in a reduced basis): 3.2 min on 16 vCPUs (Intel Xeon)."]}}], "notes_on_the_results": {"notes": ["The longitudinal e is largest in size along (x, y, z) = (0.58, 0.58, 0.58), at −0.33 C/m². Of that, −0.12 comes from the electrons with the atoms held, and −0.21 from the atoms' shifts, to which the vibration at 146 cm⁻¹ (64% Te and 34% Tb, by kinetic energy) gives −0.18.", "A plate's most nearly longitudinal thickness vibration has a coupling k² of up to 0.8%, with the plate's normal along (x, y, z) = (0.55, 0.55, 0.63). Along it, the static permittivity with the cell held is 17.7, and the stiffness against stretching is 88 GPa. A shear thickness vibration's k² is up to 2.6%, with the normal along (x, y, z) = (0.67, 0.00, 0.74). Its motion is along (x, y, z) = (0.00, 1.00, 0.00), with an e of 0.37 C/m² in size and a stiffness at zero field of 32.8 GPa. The static permittivity along that normal is 17.5.", "In a film that its substrate holds in the plane, the transverse coefficient e₃₁,f, which is the charge on its faces for a stretch in the plane, is up to 0.63 C/m² in size, with the film's normal along c. With that normal, e₃₁,f is −0.63 C/m² for a stretch along (x, y, z) = (0.71, 0.71, 0.00), against +0.63 for one across that. Of the −0.63, −0.25 comes from the electrons with the atoms held, and −0.38 from the atoms' shifts, to which the vibration at 118 cm⁻¹ (49% Tb and 48% Te, by kinetic energy) gives −0.31. The harvesting figure e₃₁,f²/ε is up to 2.7 GPa, with the normal along c, where the film's relative permittivity is 16.9.", "In size, the largest longitudinal d is 4.6 pC/N, along (x, y, z) = (0.58, 0.58, 0.58). The largest voltage coefficient g of a plate with electrodes on its faces, which is d over the free crystal's permittivity, both along its normal, is 28.7 mV m/N, along (x, y, z) = (0.58, 0.58, 0.58). The largest shear coefficient of any cut is 16.1 pC/N in size, with the field along c, and the shear in the plane normal to the field. The crystal isn't polar, so an equal pressure on all sides gives no polarisation."]}, "run_times": {"this_property": ["Our DFT code, r²SCAN+rVV10 finite-difference Γ-point phonons with their ground state (8 atoms, 90 k-points): 2.0 min on 16 vCPUs (AMD EPYC).", "Our DFT code, r²SCAN DFPT permittivity and Born charges with their ground state (8 atoms, 90 k-points, 1,400-point k-mesh for the field's response in a reduced basis): 2.2 min on 16 vCPUs (AMD EPYC).", "Our DFT code, r²SCAN+rVV10 single point with Berry-phase polarisation, 5 runs (8 atoms, 175 k-points): 15 to 86 s each on 4 vCPUs, summing to 3.1 min.", "Together these used 80 vCPU-minutes."]}}